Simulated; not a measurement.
{"formula": "BeZnSn2As4", "space_group": "I-4", "property": "electronic permittivity and Born charges", "method": {"name": "HSE06 perturbation theory, with the ions held, on the structure from r²SCAN", "program": "dft", "known_error": "In our tests of HSE06 on 19 crystals without moments, the electronic permittivity was typically 2% from the measured one, and at worst 35% too low."}, "notes": ["The structure's stability wasn't tested in HSE06.", "The values leave out spin–orbit coupling.", "The remaining notes are on the crystal's structure and ground state.", "With spin–orbit coupling a gap in r²SCAN is usually too narrow, so it needn't be nearer the real one than the gap without."], "caution": "Some of these results are doubtful; see the notes after them.", "structure": {"cell": {"a": 5.73, "c": 11.554}, "sites": [["Be", "2a", 0, 0, 0], ["Zn", "2c", 0, 0.5, 0.25], ["Sn", "2b", 0, 0, 0.5], ["Sn", "2d", 0, 0.5, 0.75], ["As", "8g", 0.2119, 0.2363, 0.1197]], "relaxed_in": "r²SCAN", "starting_structure": "a calculated one from the Open Quantum Materials Database"}, "values": {"electronic_permittivity": null, "refractive_index": null, "principal_refractive_indices": null, "birefringence": null, "reflectance_below_the_gap": null, "electronic_polarisability_Å3_per_formula_unit": null, "electronic_permittivity_tensor": null, "born_charges_e": null}, "ground_state": {"method": "r²SCAN", "program": "dft", "energy_above_hull_meV_per_atom": 5, "magnetic_order": "none"}, "notes_on_the_results": {"notes": ["The numbers that follow are only as calculated, and are too unsure to count as results. The response to a field didn't converge with the k-points of our usual mesh, and no finer one was run.", "Electronic permittivity ε∞, with the ions held: 10.91 in the plane of a and b and 10.68 along c, with a mean of 10.84. Well below the gap and above the vibrations, the mean gives a refractive index of 3.292, and the birefringence is 0.035, with the lower index for a field along c.", "Born charges in e, as means over directions: Be +1.21, Zn +1.82, Sn1 +2.31, Sn2 +2.25, As −1.90 (principal values −2.36, −1.72 and −1.62).", "Where the gap without exact exchange is narrow or closed, as it is here, HSE06's electronic permittivity can be far off.", "The remaining notes are on the crystal's structure and ground state.", "At its size, the gap in r²SCAN is typically 20 to 40% too narrow, by our tests, and can be under half the real one."]}, "run_times": {"this_property": ["HSE06 single point (8 atoms, 4×4×4 k-mesh): 33 s on 16 vCPUs (AMD EPYC).", "HSE06 DFPT permittivity and Born charges with their ground state (8 atoms, 4×4×4 k-mesh): 6.3 min on 16 vCPUs (AMD EPYC).", "Together these used 1.8 vCPU-hours."]}}